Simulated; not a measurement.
{"formula": "LaHf2Rh2", "space_group": "I4/mmm", "property": "orbital make-up of the electronic states", "method": {"name": "r²SCAN, with Löwdin's projections of the states", "program": "our DFT code", "known_error": "In our tests on 61 crystals, our DFT code and VASP agreed within 0.05 eV on a centre and 1 point on a share nine times in ten, but another choice of orbitals often changes a share by 10 to 60% of itself, and typically moves a centre by 0.1 eV, or by 0.3 for an early metal's d and 0.7 for a metal's p."}, "notes": ["Our DFT code projects the states on free atoms' orbitals, made orthogonal by Löwdin's method, and our own script averages over energy, so counts and shares are approximate.", "A shell's centre is the mean energy of the middle 80% of its filled states, over all its element's atoms, and its marks are the means around their 10% and 90% points. Its count includes its share of the bonds, so a formally empty shell has one too.", "Energies are from the Fermi level, and states are counted down to −12 eV, or −17 for La 5d and Hf 5d. A shell may have gaps between its marks, so its centre is a mean and needn't be a level. Weight in a distant band can pull a mark far out, and the centre too.", "Densities of states are of both spins, and are converged to about 5%, except beside narrow peaks and in dips. Those at the Fermi level are averaged over about 0.1 eV, so beside a steep edge they take in its tail.", "The rest of the states lies in shells that aren't named, such as most elements' outer s, or in no orbital, as between the atoms. Most metals' empty p shells aren't projected on, so their neighbours' counts and shares take in part of that weight.", "The d shell of La is wide enough to take in part of the neighbours' states, so its weight in the filled states and at the Fermi level can be too high.", "The f shell of La is empty in the free atom, so its count is mixed in from other states, and its weight in the filled states and at the Fermi level depends much on the projection.", "These states are calculated without spin–orbit coupling, which would split Hf 5d."], "structure": {"cell": {"a": 4.511, "c": 10.951}, "sites": [["La", "2a", 0, 0, 0], ["Hf", "4d", 0, 0.5, 0.25], ["Rh", "4e", 0, 0, 0.3774]], "relaxed_in": "r²SCAN", "starting_structure": "a calculated one from the Alexandria database"}, "values": {"filled_shells": {"La 5d": {"electrons_per_atom": 2.1, "centre_eV": -1.98, "lower_mark_eV": -4.0, "upper_mark_eV": -0.2}, "La 4f": {"electrons_per_atom": 0.1, "centre_eV": -1.65, "lower_mark_eV": -3.5, "upper_mark_eV": -0.2}, "Hf 5d": {"electrons_per_atom": 2.9, "centre_eV": -2.25, "lower_mark_eV": -3.9, "upper_mark_eV": -0.3}, "Rh 4d": {"electrons_per_atom": 8.3, "centre_eV": -3.0, "lower_mark_eV": -3.9, "upper_mark_eV": -1.8}}, "states_at_the_fermi_level_per_eV_per_atom": 0.81, "mean_states_per_eV_per_atom_in_ranges_from_the_fermi_level": {"−1.5 to 0 eV": 0.67, "−0.3 to 0 eV": 0.8, "0 to 0.3 eV": 0.73, "0 to 1.5 eV": 0.81}, "shares_at_the_fermi_level_percent": {"Hf 5d": 47, "La 5d": 28, "Rh 4d": 11, "La 4f": 2, "the rest": 12}, "states_at_the_fermi_level_per_eV_per_atom_of_its_element": {"La 5d": 1.11, "La 4f": 0.086, "Hf 5d": 0.95, "Rh 4d": 0.22}}, "ground_state": {"method": "r²SCAN", "program": "our DFT code", "energy_above_hull_meV_per_atom": 53, "magnetic_order": "none"}, "notes_on_the_results": {"notes": ["Within 1.5 eV of the Fermi level the density of states, per eV and atom and averaged over about 0.1 eV, is highest (1.37) at +1.45 eV. Within 1.5 eV of the Fermi level it is lowest (0.51) at −0.60 eV."]}, "run_times": {"this_property": ["Our DFT code, r²SCAN single point with density of states (5 atoms, 9×9×9 k-mesh, 16×16×16 k-mesh for the density of states): 46 s on 4 vCPUs (AMD EPYC)."]}}